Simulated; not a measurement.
{"material": "Mo(110) on Al₂SiO₅(101) (andalusite structure)", "family": "metal films on oxides and halides", "design": {"metal": "Mo(110)", "substrate": "Al2SiO5(101)"}, "interface": "Mo(110) on Al₂SiO₅(101) (andalusite structure)", "metal_structure": "bcc", "model": "A clean film on a clean face, at 0 K. It is strained to a common cell with at least six of its atoms to a layer, and never to a smaller one or a multiple of that, even where the two lattices match, so it usually meets the face at many different sites. The work of adhesion is the work to part them, or twice the metal's surface energy if that is less. The contact angle follows from it by the Young–Dupré equation.", "method": "r²SCAN+rVV10 with PAW at 450 eV, in the DFT code. The learned potential PET-MAD searched for the face's reconstruction and the film's placing, and DFT relaxed the lowest that it found, with the ceramic's lower half held and the film's outer layers rigid. There is no dipole correction. Each material's crystal and surface energy, and an insulator's band edges, were calculated once beforehand, and aren't among this design's timed runs.", "check_against_measurements": {"summary": "The work of adhesion was compared with published wetting, mostly read at second hand (Harding 1970, Ogino 1973, Li 1992, Gladkikh 2015, and others). Nearly all is of liquid drops, whose works were divided by 0.78, the median ratio of the liquids' measured tensions to the calculated surface energies. On 46 pairs, changes were 0.73 J/m² off, against 0.84 for predicting none, but changes of substrate alone were no better than predicting none, and Fe, Co and Ni on silica came out about 1 J/m² too low. So the least change is supported only for a change of metal. A single contact angle, fitted to all pairs, does better, at 0.60. Pairs that reacted in the laboratory were left out, though some are allowed here, such as Ti on MgO. The angle was not scored, and the height and the barrier are unchecked. Three pairs that were found later, on Y₂O₃ and BaTiO₃, were missed by 0.4 to 0.6 J/m², and leave those figures nearly as they are. Only 16 of the listed crystals were compared, so the rest are unchecked, as are films of Sb, Bi and compounds.", "properties": {"work of adhesion": {"bar": "missed, with an error in a change of 0.73 J/m² where at most 0.45 was allowed, and 73% of signs right where 80% were needed", "least_change_taken_as_resolved": "0.8 J/m²"}}, "failed": {"a work of adhesion's change between two substrates": "an error in a change of 0.68 J/m², against a bar of 0.45 and 0.60 for predicting no change"}}, "work_of_adhesion_J_per_m2": 1.2, "work_to_part_J_per_m2": 1.2, "work_to_part_before_sides_relax_J_per_m2": 2.74, "work_to_part_by_PET_MAD_J_per_m2": 0.83, "given_back_as_sides_relax_J_per_m2": {"film": 0.15, "ceramic": 1.39}, "contact_angle_degrees": 130, "metal_surface_energy_J_per_m2": 3.37, "ceramic_surface_energy_mean_of_both_faces_J_per_m2": 1.45, "first_layer_above_highest_ceramic_atom_angstrom": 1.63, "first_layer_to_nearest_ceramic_atom": {"Mo–O": {"least_angstrom": 2.18, "mean_angstrom": 2.77, "film_atoms": 11, "film_atoms_near_the_least": 5, "near_means_within_angstrom": 0.35}, "Mo–Si": {"least_angstrom": 2.92, "mean_angstrom": 3.75, "film_atoms": 11, "film_atoms_near_the_least": 2, "near_means_within_angstrom": 0.35}, "Mo–Al": {"least_angstrom": 2.82, "mean_angstrom": 3.38, "film_atoms": 11, "film_atoms_near_the_least": 5, "near_means_within_angstrom": 0.35}}, "in_the_top_angstrom_of_a_cell_of_the_bare_face": "4 O, 2 Si and 2 Al", "area_angstrom2": 75.2, "film_principal_strains": [0.0299, -0.0496], "angle_as_laid_between_film_shortest_in_plane_bond_and_face_shortest_repeat_degrees": 38.9, "k_mesh": [3, 3, 1], "electron_barrier_with_HSE06_edges_eV": 2.48, "ceramic_HSE06_gap_on_its_mesh_eV": 6.85, "barrier_range_over_the_middle_atoms_eV": 0.62, "barrier_definition": "The bulk's HSE06 conduction edge, lined up on the electrostatic potential at the slab's middle atoms, less the slab's r²SCAN+rVV10 Fermi level. The range is the span of those atoms' line-ups. That span is between single sites of a thin, relaxed slab, and isn't the mean's error. In 173 test designs the innermost atoms alone moved the mean by at most about 0.25 eV.", "bulk_HSE06_and_r2SCAN_edges_seconds_on_16_CPUs": 148, "crystals": ["Al₂SiO₅ is indexed in Pnnm, with a = 7.768 Å, b = 7.879 Å, c = 5.551 Å, as DFT relaxed it. It started from the Crystallography Open Database's entry 2101671, which PET-MAD relaxed first."], "structure_relaxed_by_PET_MAD": {"cell_angstrom": [[0.0, 7.879, 0.0], [-9.548, 0.0, 0.0], [0.0, 0.0, 28.066]], "elements": ["O", "O", "O", "O", "Si", "Si", "Al", "Al", "Al", "Al", "O", "O", "O", "O", "O", "O", "O", "O", "O", "O", "O", "O", "Al", "Al", "Al", "Al", "Si", "Si", "O", "O", "O", "O", "O", "O", "O", "O", "Si", "Si", "Al", "Al", "Al", "Al", "O", "O", "O", "O", "O", "O", "O", "O", "O", "O", "O", "O", "Al", "Al", "Al", "Al", "Si", "Si", "O", "O", "O", "O", "Mo", "Mo", "Mo", "Mo", "Mo", "Mo", "Mo", "Mo", "Mo", "Mo", "Mo", "Mo", "Mo", "Mo", "Mo", "Mo", "Mo", "Mo", "Mo", "Mo", "Mo", "Mo", "Mo", "Mo", "Mo", "Mo", "Mo", "Mo", "Mo", "Mo", "Mo", "Mo", "Mo", "Mo", "Mo", "Mo", "Mo", "Mo", "Mo", "Mo", "Mo", "Mo", "Mo", "Mo"], "positions_angstrom": [[-2.531, 2.836, 5.5], [-7.305, 1.103, 5.501], [-9.317, 2.972, 5.743], [-4.543, 0.967, 5.743], [-8.151, 2.102, 6.405], [-3.377, 1.837, 6.405], [-6.015, 0.348, 6.413], [-1.241, 3.59, 6.412], [-2.513, 6.768, 7.293], [-7.286, 5.05, 7.292], [-7.08, 3.266, 6.986], [-2.306, 0.673, 6.986], [-6.903, 6.795, 7.153], [-2.129, 5.022, 7.153], [-4.192, 6.745, 7.666], [-8.966, 5.073, 7.666], [-8.707, 1.139, 7.701], [-3.933, 2.8, 7.701], [-6.07, 1.129, 8.038], [-1.296, 2.809, 8.038], [-5.854, 4.717, 8.269], [-1.08, 7.101, 8.269], [-5.653, 2.854, 8.237], [-0.879, 1.085, 8.238], [-7.319, 0.048, 8.715], [-2.545, 3.891, 8.714], [-4.902, 5.906, 8.825], [-0.128, 5.912, 8.825], [-3.765, 5.032, 9.601], [-8.539, 6.787, 9.601], [-5.779, 6.835, 9.797], [-1.005, 4.984, 9.798], [-0.83, 1.057, 10.103], [-5.608, 2.882, 10.107], [-2.847, 2.841, 10.293], [-7.618, 1.1, 10.298], [-1.72, 1.984, 11.11], [-6.484, 1.946, 11.118], [-8.928, 7.901, 11.084], [-4.157, 3.914, 11.08], [-0.966, 4.999, 11.604], [-5.727, 6.818, 11.602], [-0.816, 3.137, 11.805], [-5.559, 0.791, 11.781], [-5.418, 5.032, 11.808], [-0.631, 6.784, 11.849], [-7.487, 6.858, 12.07], [-2.72, 4.98, 12.09], [-2.395, 1.044, 12.293], [-7.146, 2.86, 12.338], [-9.21, 1.068, 12.578], [-4.439, 2.868, 12.588], [-9.027, 4.704, 12.692], [-4.265, 7.115, 12.763], [-8.93, 2.803, 12.99], [-4.146, 1.117, 12.992], [-1.014, 7.935, 13.251], [-5.772, 3.922, 13.23], [-3.36, 5.88, 13.273], [-8.128, 5.928, 13.227], [-6.927, 5.169, 14.042], [-2.102, 6.607, 14.093], [-8.965, 6.859, 14.304], [-4.306, 4.953, 14.233], [-14.594, 7.51, 15.96], [-16.214, 9.592, 15.836], [-11.981, 8.13, 15.766], [-13.578, 10.2, 15.847], [-15.36, 12.519, 15.927], [-17.099, 6.698, 16.001], [-9.35, 8.868, 15.76], [-11.005, 10.927, 15.898], [-12.717, 5.14, 16.063], [-8.453, 11.623, 15.908], [-10.209, 5.956, 15.892], [-14.918, 5.976, 18.124], [-16.682, 8.143, 18.074], [-12.32, 6.698, 18.091], [-14.054, 8.847, 18.04], [-15.784, 10.992, 18.038], [-7.978, 5.269, 18.109], [-9.735, 7.414, 18.035], [-11.435, 9.554, 18.054], [-13.175, 11.698, 18.114], [-8.843, 10.268, 18.042], [-10.55, 12.415, 18.097], [-14.485, 7.405, 20.344], [-16.221, 9.554, 20.344], [-11.881, 8.121, 20.344], [-13.617, 10.27, 20.344], [-15.353, 12.419, 20.344], [-17.089, 6.689, 20.344], [-9.278, 8.837, 20.344], [-11.013, 10.986, 20.344], [-12.749, 5.256, 20.344], [-8.41, 11.703, 20.344], [-10.146, 5.972, 20.344], [-14.919, 5.972, 22.566], [-16.655, 8.121, 22.566], [-12.315, 6.689, 22.566], [-14.051, 8.838, 22.566], [-15.787, 10.986, 22.566], [-7.976, 5.256, 22.566], [-9.712, 7.405, 22.566], [-11.448, 9.554, 22.566], [-13.183, 11.703, 22.566], [-8.844, 10.27, 22.566], [-10.58, 12.419, 22.566]]}, "structure_relaxed_by_DFT": {"cell_angstrom": [[0.0, 7.879, 0.0], [-9.548, 0.0, 0.0], [0.0, 0.0, 28.066]], "elements": ["O", "O", "O", "O", "Si", "Si", "Al", "Al", "Al", "Al", "O", "O", "O", "O", "O", "O", "O", "O", "O", "O", "O", "O", "Al", "Al", "Al", "Al", "Si", "Si", "O", "O", "O", "O", "O", "O", "O", "O", "Si", "Si", "Al", "Al", "Al", "Al", "O", "O", "O", "O", "O", "O", "O", "O", "O", "O", "O", "O", "Al", "Al", "Al", "Al", "Si", "Si", "O", "O", "O", "O", "Mo", "Mo", "Mo", "Mo", "Mo", "Mo", "Mo", "Mo", "Mo", "Mo", "Mo", "Mo", "Mo", "Mo", "Mo", "Mo", "Mo", "Mo", "Mo", "Mo", "Mo", "Mo", "Mo", "Mo", "Mo", "Mo", "Mo", "Mo", "Mo", "Mo", "Mo", "Mo", "Mo", "Mo", "Mo", "Mo", "Mo", "Mo", "Mo", "Mo", "Mo", "Mo", "Mo", "Mo"], "positions_angstrom": [[-2.531, 2.836, 5.5], [-7.305, 1.103, 5.501], [-9.317, 2.972, 5.743], [-4.543, 0.967, 5.743], [-8.151, 2.102, 6.405], [-3.377, 1.837, 6.405], [-6.015, 0.348, 6.413], [-1.241, 3.59, 6.412], [-2.513, 6.768, 7.293], [-7.286, 5.05, 7.292], [-7.08, 3.266, 6.986], [-2.306, 0.673, 6.986], [-6.903, 6.795, 7.153], [-2.129, 5.022, 7.153], [-4.192, 6.745, 7.666], [-8.966, 5.073, 7.666], [-8.707, 1.139, 7.701], [-3.933, 2.8, 7.701], [-6.07, 1.129, 8.038], [-1.296, 2.809, 8.038], [-5.854, 4.717, 8.269], [-1.08, 7.101, 8.269], [-5.653, 2.854, 8.237], [-0.879, 1.085, 8.238], [-7.319, 0.048, 8.715], [-2.545, 3.891, 8.714], [-4.902, 5.906, 8.825], [-0.128, 5.912, 8.825], [-3.765, 5.032, 9.601], [-8.539, 6.787, 9.601], [-5.779, 6.835, 9.797], [-1.005, 4.984, 9.798], [-0.83, 1.057, 10.084], [-5.61, 2.873, 10.084], [-2.847, 2.835, 10.272], [-7.62, 1.097, 10.283], [-1.724, 1.972, 11.1], [-6.48, 1.941, 11.108], [-8.909, 7.887, 11.097], [-4.139, 3.917, 11.084], [-0.964, 4.99, 11.606], [-5.725, 6.814, 11.606], [-0.826, 3.126, 11.799], [-5.561, 0.786, 11.773], [-5.406, 5.028, 11.783], [-0.622, 6.773, 11.829], [-7.488, 6.852, 12.051], [-2.722, 4.966, 12.07], [-2.397, 1.02, 12.264], [-7.152, 2.859, 12.308], [-9.213, 1.054, 12.575], [-4.44, 2.859, 12.555], [-9.023, 4.692, 12.666], [-4.267, 7.102, 12.737], [-8.935, 2.795, 12.983], [-4.143, 1.118, 12.993], [-1.014, 7.901, 13.229], [-5.767, 3.911, 13.195], [-3.37, 5.867, 13.251], [-8.117, 5.908, 13.205], [-6.906, 5.145, 13.982], [-2.105, 6.598, 14.049], [-8.961, 6.826, 14.278], [-4.3, 4.942, 14.22], [-14.622, 7.524, 15.973], [-16.238, 9.624, 15.866], [-12.011, 8.134, 15.768], [-13.59, 10.22, 15.823], [-15.413, 12.552, 15.908], [-17.124, 6.749, 16.02], [-9.38, 8.889, 15.783], [-11.026, 10.918, 15.901], [-12.757, 5.193, 16.09], [-8.473, 11.661, 15.948], [-10.226, 5.964, 15.88], [-14.96, 5.994, 18.132], [-16.706, 8.166, 18.089], [-12.339, 6.71, 18.109], [-14.091, 8.865, 18.048], [-15.828, 11.011, 18.055], [-8.029, 5.29, 18.114], [-9.772, 7.418, 18.055], [-11.48, 9.567, 18.057], [-13.221, 11.715, 18.118], [-8.875, 10.281, 18.056], [-10.617, 12.42, 18.119], [-14.523, 7.421, 20.328], [-16.259, 9.57, 20.328], [-11.919, 8.138, 20.328], [-13.655, 10.286, 20.328], [-15.391, 12.435, 20.328], [-17.127, 6.705, 20.328], [-9.315, 8.854, 20.328], [-11.051, 11.003, 20.328], [-12.787, 5.272, 20.328], [-8.447, 11.719, 20.328], [-10.183, 5.989, 20.328], [-14.957, 5.989, 22.551], [-16.693, 8.138, 22.551], [-12.353, 6.705, 22.551], [-14.089, 8.854, 22.551], [-15.825, 11.003, 22.551], [-8.013, 5.272, 22.551], [-9.749, 7.421, 22.551], [-11.485, 9.57, 22.551], [-13.221, 11.719, 22.551], [-8.881, 10.286, 22.551], [-10.617, 12.435, 22.551]]}, "run_times": ["search of a film's placings with PET-MAD (108 atoms): 123 s on 16 vCPUs (AMD EPYC).", "r²SCAN+rVV10 relaxation of a slab, 5 runs (44 to 108 atoms): 31 to 1,201 s each on 16 vCPUs (AMD EPYC, Intel Xeon).", "r²SCAN+rVV10 levels of a slab (108 atoms): 60 s on 16 vCPUs (Intel Xeon)."]}